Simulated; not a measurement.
{"formula": "Zr2TiNb", "space_group": "Fm-3m", "property": "Bader charges", "method": {"name": "r²SCAN, with Bader's analysis of the density", "program": "our DFT code", "known_error": "In our tests on over 100 crystals, our DFT code's and VASP's mean charges of an element differed by 0.01 e in the median, and by about 0.3 e at most, in perchlorates, where our DFT code's match a calculation with all the electrons."}, "notes": ["A Bader charge is not an oxidation state: in a salt it's usually smaller, and in an alloy it also counts how the atoms share the space.", "Our own script averages the atoms' charges, and gives any maximum of the density on a bond between two like atoms of a non-metal or metalloid to those atoms.", "Electrons between the atoms, as in an electride, count as an atom's unless the density has a maximum there.", "The remaining notes are on the crystal's structure and ground state.", "r²SCAN can give a metal moments that are too large, or that the real one lacks, and can choose the wrong order."], "structure": {"cell": {"a": 6.936}, "sites": [["Zr", "8c", 0.25, 0.25, 0.25], ["Ti", "4a", 0, 0, 0], ["Nb", "4b", 0.5, 0.5, 0.5]], "relaxed_in": "r²SCAN", "starting_structure": "a calculated one from the Alexandria database"}, "values": {"mean_charges_e": {"Zr": 0.52, "Ti": 0.37, "Nb": -1.42}, "mean_basin_volumes_Å3": {"Zr": 19.5, "Ti": 16.3, "Nb": 28.2}}, "ground_state": {"method": "r²SCAN", "program": "our DFT code", "energy_above_hull_meV_per_atom": 78, "magnetic_order": "ferrimagnetic"}, "run_times": {"this_property": ["Our DFT code, r²SCAN single point with Bader charges (4 atoms, 14×14×14 k-mesh, spin-polarised): 52 s on 4 vCPUs (Intel Xeon)."]}}